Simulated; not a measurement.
{"formula": "AgReCl4", "space_group": "P-1", "property": "magnetic ground state among collinear orders", "method": {"name": "r²SCAN+rVV10", "program": "dft", "known_error": "On insulators without a U in our tests, it told rightly whether a magnet has a net moment or is an antiferromagnet in 124 of 135, missed measured ordered moments by 0.4 μB on average, and gave an order to 9 of 22 that really have none. Its competing phases and elements may have used any of our builds. Put on one zero, their energies agreed within 0.13 meV per atom in nine of ten, but about one magnetic run in fifty ended in another state."}, "notes": ["The moments are spins alone, and a site's is that within a sphere whose radius is about 0.4 of its atom's shortest bond. That holds only a third to three quarters of a 4d or 5d ion's spin.", "A label such as Cl1 counts that element's sites, in the structure's order.", "The values with spin–orbit coupling rest on a further run, with no atom moved and the spins started along c. All the others leave it out.", "Without a U, the gap in r²SCAN+rVV10 of a compound with moments on an open d shell can be several times too narrow.", "The magnetic orders were compared without spin–orbit coupling, which is strong on Re, and can change which is lowest."], "caution": "Some of these results are doubtful; see the notes after them.", "values": {"magnetic_order": "antiferromagnetic", "kind_of_order_is_decided_in_this_method": true, "net_moment_μB_per_formula_unit": 0.0, "site_moments_μB": {"Re": [0.63, -0.63], "Cl1": [0.04, -0.04]}, "with_spin_orbit": {"sizes_of_spin_moments_μB": {"Re": 0.6}}, "without_it_on_the_same_k_points": {"sizes_of_spin_moments_μB": {"Re": 0.63}}, "list_of_orders": [{"order": "the ground state's order (spins opposed in all of the Re–Re pairs at 2.23 Å, all at 4.74 Å and all at 6.83 Å)", "energy_meV_per_magnetic_atom": -126}, {"order": "spins opposed in all of the Re–Re pairs at 2.23 Å, none at 4.74 Å and none at 6.83 Å", "energy_meV_per_magnetic_atom": -120}, {"order": "spins opposed in all of the Re–Re pairs at 2.23 Å, none at 4.74 Å and all at 6.83 Å", "energy_meV_per_magnetic_atom": -119}, {"order": "spins opposed in none of the Re–Re pairs at 2.23 Å, all at 4.74 Å and none at 6.83 Å", "energy_meV_per_magnetic_atom": -11.7}, {"order": "parallel spins", "energy_meV_per_magnetic_atom": 0}]}, "structure": {"cell": {"a": 6.961, "b": 7.783, "c": 6.545, "alpha": 65, "beta": 76.05, "gamma": 61.81}, "sites": [["Ag", "2i", 0.218, 0.0246, 0.6325], ["Re", "2i", 0.3365, 0.5113, 0.4914], ["Cl", "2i", 0.2005, 0.8072, 0.174], ["Cl", "2i", 0.1034, 0.7197, 0.7011], ["Cl", "2i", 0.4022, 0.3126, 0.2763], ["Cl", "2i", 0.314, 0.2297, 0.8034]], "relaxed_in": "r²SCAN+rVV10", "starting_structure": "a calculated one from the Alexandria database"}, "ground_state": {"method": "r²SCAN+rVV10", "program": "dft", "energy_above_hull_meV_per_atom": 38}, "notes_on_the_results": {"notes": ["By their coarse meshes of k-points, the list's energies can be several meV off.", "The crystal's relaxation moved far from the starting structure.", "Spins are opposed in all of the Re–Re pairs at 2.23 Å. The spins form alternating (100) layers, 2.0 to 4.1 Å apart.", "This is the lowest state found from 21 collinear starts. The list's distances and energies, per Re, are from rougher runs with fewer k-points, on one structure close to the final one. With the two compared states relaxed and with the full k-points, this state lies 101 meV per Re below the state without moments. The list leaves out further states, from −11.6 up."]}}